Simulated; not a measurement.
{"formula": "KCdVBr6", "space_group": "C2/c", "property": "magnetic ground state among collinear orders", "method": {"name": "r²SCAN+U+rVV10 (U = 1 eV on V)", "program": "dft", "known_error": "On oxides and halides with a U in our tests, it told rightly whether a magnet has a net moment or is an antiferromagnet in 158 of 184, missed measured ordered moments by 0.3 μB on average, and gave an order to 10 of 11 that really have none. Its competing phases and elements may have used any of our builds. Put on one zero, their energies agreed within 0.13 meV per atom in nine of ten, but about one magnetic run in fifty ended in another state."}, "notes": ["The moments are spins alone, and a site's is that within a sphere whose radius is about 0.4 of its atom's shortest bond.", "In our tests on five chlorides and bromides, the gap in r²SCAN with a U was up to 1.5 eV too narrow.", "The nearest spins form triangles, whose three spins can't all be opposed. So a non-collinear order, which this search leaves out, may be lower.", "With a U, an order of the d orbitals can distort a crystal far more than it really does."], "caution": "Some of these results are doubtful; see the notes after them.", "values": {"magnetic_order": "antiferromagnetic", "kind_of_order_is_decided_in_this_method": false, "net_moment_μB_per_formula_unit": 0.0, "site_moments_μB": {"V": [1.85, -1.85]}, "list_of_orders": [{"order": "spins opposed in 2/3 of the V–V pairs at 6.92 Å and half at 7.91 Å", "energy_meV_per_magnetic_atom": -0.5}, {"order": "the ground state's order (spins opposed in 2/3 of the V–V pairs at 6.92 Å and none at 7.91 Å)", "energy_meV_per_magnetic_atom": -0.5}, {"order": "spins opposed in 2/3 of the V–V pairs at 6.92 Å and all at 7.91 Å", "energy_meV_per_magnetic_atom": -0.5}, {"order": "parallel spins", "energy_meV_per_magnetic_atom": 0}]}, "structure": {"cell": {"a": 6.912, "b": 11.993, "c": 13.746, "beta": 90.55}, "sites": [["K", "4a", 0, 0, 0], ["Cd", "4e", 0, 0.3336, 0.25], ["V", "4e", 0, 0.668, 0.25], ["Br", "8f", 0.1236, 0.4887, 0.8616], ["Br", "8f", 0.1685, 0.1916, 0.8604], ["Br", "8f", 0.201, 0.1788, 0.3591]], "relaxed_in": "r²SCAN+U+rVV10 (U = 1 eV on V)", "starting_structure": "a calculated one from the Alexandria database"}, "ground_state": {"method": "r²SCAN+U+rVV10", "program": "dft", "energy_above_hull_meV_per_atom": 37}, "notes_on_the_results": {"notes": ["By their coarse meshes of k-points, the list's energies can be several meV off.", "The lowest orders that were compared lie within 1 meV per magnetic atom of each other, so in this method the crystal would order only below about 10 K, if at all, unless other pairs of spins couple more strongly.", "The crystal's relaxation began in space group P-31c with 18 atoms in the primitive cell, and didn't keep that symmetry.", "The magnetic order is undecided, since the lowest states are too close to rank with confidence. One of them has a net moment of 2.0 μB per formula unit, and the values are for another. Spins are opposed in 2/3 of the V–V pairs at 6.92 Å and in none at 7.91 Å. The spins form alternating (1 0 −1) layers, 3.1 Å apart. With its spins parallel, the net moment is 2.00 μB per formula unit, which counts the spin outside the spheres too.", "This is the lowest state found from ten collinear starts. The list's distances and energies, per V, are from rougher runs with fewer k-points, on the structure relaxed from parallel spins. With the full k-points, and relaxed only where that promised a gain, this state lies 0.5 meV per V below parallel spins. Relaxing this order promised next to no gain, so its structure is the one to which the parallel start relaxed. The gap depends on the order: in r²SCAN+U+rVV10 and on the same k-points, another state, with a net moment of 2.0 μB per formula unit, has a gap that is 0.11 eV narrower. The list leaves out further states, from +0.1 up.", "The electrons with a U may settle in several states, and this is the lowest that a search found in this cell. The orbitals with a U have less symmetry than the starting structure, and the atoms were free to follow. A run that starts from free atoms' orbitals, with high parallel spins, ends instead in a metal. That lies 40 meV per atom above the lowest state that a search of the orbitals finds, with both on a starting guess that a learned potential had relaxed and DFT hadn't."]}}